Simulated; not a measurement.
{"formula": "Sr2Rh4PtB4", "space_group": "Fmmm", "property": "orbital make-up of the electronic states", "method": {"name": "r²SCAN, with Löwdin's projections of the states", "program": "our DFT code", "known_error": "In our tests on 61 crystals, our DFT code and VASP agreed within 0.05 eV on a centre and 1 point on a share nine times in ten, but another choice of orbitals often changes a share by 10 to 60% of itself, and typically moves a centre by 0.1 eV, or by 0.3 for an early metal's d and 0.7 for a metal's p."}, "notes": ["Our DFT code projects the states on free atoms' orbitals, made orthogonal by Löwdin's method, and our own script averages over energy, so counts and shares are approximate.", "A shell's centre is the mean energy of the middle 80% of its filled states, over all its element's atoms, and its marks are the means around their 10% and 90% points. Its count includes its share of the bonds, so a formally empty shell has one too.", "Energies are from the Fermi level, and states are counted down to −12 eV, or −17 for B 2p. A shell may have gaps between its marks, so its centre is a mean and needn't be a level. Weight in a distant band can pull a mark far out, and the centre too.", "Densities of states are of both spins, and are converged to about 5%, except beside narrow peaks and in dips. Those at the Fermi level are averaged over about 0.1 eV, so beside a steep edge they take in its tail.", "The rest of the states lies in shells that aren't named, such as most elements' outer s, or in no orbital, as between the atoms. Most metals' empty p shells aren't projected on, so their neighbours' counts and shares take in part of that weight.", "The empty d shell of Sr is projected on for the shares, and not for the counts.", "The d shell of Sr is wide enough to take in part of the neighbours' states, so its weight at the Fermi level can be too high.", "These states are calculated without spin–orbit coupling, which would split Pt 5d."], "structure": {"cell": {"a": 5.571, "b": 10.057, "c": 11.302}, "sites": [["Sr", "8i", 0, 0, 0.3553], ["Rh", "8e", 0.25, 0.25, 0], ["Rh", "8f", 0.25, 0.25, 0.25], ["Pt", "4a", 0, 0, 0], ["B", "16m", 0, 0.1668, 0.1289]], "relaxed_in": "r²SCAN", "starting_structure": "a calculated one, made by putting other elements into a structure from the Materials Project or the Crystallography Open Database and relaxing it with the learned potential PET-OMat"}, "values": {"filled_shells": {"Rh 4d": {"electrons_per_atom": 8.3, "centre_eV": -3.43, "lower_mark_eV": -6.3, "upper_mark_eV": -1.5}, "Pt 5d": {"electrons_per_atom": 8.8, "centre_eV": -4.34, "lower_mark_eV": -6.7, "upper_mark_eV": -2.4}, "B 2p": {"electrons_per_atom": 2.5, "centre_eV": -4.06, "lower_mark_eV": -6.5, "upper_mark_eV": -0.9}}, "states_at_the_fermi_level_per_eV_per_atom": 0.094, "mean_states_per_eV_per_atom_in_ranges_from_the_fermi_level": {"−1.5 to 0 eV": 0.35, "−0.3 to 0 eV": 0.077, "0 to 0.3 eV": 0.14, "0 to 1.5 eV": 0.35}, "shares_at_the_fermi_level_percent": {"Rh 4d": 36, "B 2p": 32, "Sr 4d": 12, "Pt 5d": 10, "the rest": 11}, "states_at_the_fermi_level_per_eV_per_atom_of_its_element": {"Sr 4d": 0.062, "Rh 4d": 0.092, "Pt 5d": 0.11, "B 2p": 0.082}}, "ground_state": {"method": "r²SCAN", "program": "our DFT code", "energy_above_hull_meV_per_atom": 0, "magnetic_order": "none"}, "notes_on_the_results": {"notes": ["Within 1.5 eV of the Fermi level the density of states, per eV and atom and averaged over about 0.1 eV, is highest (0.75) at the lower end of that range. Within 1.5 eV of the Fermi level it is lowest (0.074) at −0.20 eV."]}, "run_times": {"this_property": ["Our DFT code, r²SCAN single point with density of states, 2 runs (11 atoms, 8×8×8 k-mesh, 15×15×15 k-mesh for the density of states): 40 to 43 s each on 16 vCPUs (AMD EPYC).", "Of these, the runs added for the analysis of the shells (methods run: r²SCAN) used 11 vCPU-minutes.", "Of these, the runs added for the analysis of the Fermi level (methods run: r²SCAN) used 11 vCPU-minutes.", "A calculation may also rest on runs that weren't added for it."]}}